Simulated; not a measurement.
{"material": "amorphous La₀.₇B₀.₃O₁.₅ on Si", "family": "amorphous insulators on silicon, germanium and other cubic channels", "design": {"channel": "Si", "host": "La", "guest": "B", "share": 0.3, "nitrogen": 0}, "what": "one periodic stack of amorphous La₀.₇B₀.₃O₁.₅ and Si(001), with two interfaces", "formula": "La31B13O82Si88", "method": "A stack is periodic, with two abrupt interfaces on Si(001), and has no native oxide, interlayer, hydrogen or fixed charge. The insulator has just enough extra anions to take the electrons of the faces' cut bonds. The insulator was melted and quenched between the faces by the learned potential PET-MAD, with every mass set to 25 u, under restraints that keep the channel whole, its back bonds free of anions, the anions apart and the film unpolarised. Then r²SCAN relaxed it for up to about eight steps at one k-point, with the channel's inner planes held, and lined up the two sides by the potentials at their atoms. The insulator's edges are medians over 6 cells of the glass alone, which PET-MAD quenched and r²SCAN relaxed. They are from PBE0 with 1/ε∞ of exact exchange, in one snapshot of PET-MAD's zero-point and 300 K vibrations. The channel's edges are HSE06's at r²SCAN's lattice, with the valence edge raised as spin–orbit coupling raises r²SCAN's. The code is our DFT code, but for the channel's lattice and spin–orbit shift and the glass's ε∞, which are VASP's.", "check_against_measurements": {"summary": "This method failed its check, against internal photoemission from one group on 12 channels and photoemission from seven groups on silicon. Between channels, a change in the insulator's conduction edge over the channel's valence edge was 0.68 eV off (root mean square), where 0.5 was allowed and predicting no change gives 0.70. A change of insulator was 0.69 eV off for electrons, against 0.64, and 0.87 for holes, against 0.92. Without silica, both were about twice as far off as predicting no change. Against internal photoemission, the conduction edges of insulators other than silica lay 0.5 eV too low on silicon, on average, and 0.5 eV too high on germanium. Barriers for holes were 0.7 eV too high on average, and Al₂O₃'s and HfO₂'s on silicon 0.9 to 2.3 eV too high. Nine of the alloy channels weren't compared, SiGe among them. The channel's gap, which the barrier for electrons subtracts, is unchecked, as are the density, the permittivity and the bonds.", "properties": {}}, "caveats": ["The potential feels no long-range field, and it sets where the ions near the interface end up, and so the interface's dipole. Melting eight pairs again in r²SCAN moved their mean barriers by up to 0.7 eV, and the standard errors leave that out.", "A stack has a gap if r²SCAN gives it over 0.3 eV at its one k-point. The others are averaged in, and the mean is unsound if they are the majority.", "By our own rule, a cell is partly crystallised if its cations' strongest Bragg peak is over half a perfect crystal's. Glassy ones have 0.15 to 0.4 of it, and some lie between.", "The hybrid's gaps of these glasses can miss those of real films by about 2 eV either way. Silica's is 9.9 eV against a measured 8.9 (Afanas'ev and Stesmans, 2000)."], "against_photoemission": "This very pair wasn't compared. In the check's AlLaO₃ on Si, the insulator's conduction edge over the channel's valence edge is within 0.1 eV of one group's measured value, and the barrier for holes is 0.36 eV above what follows from that group's gap of the insulator. In the check's LaLuO₃ on Si, the insulator's conduction edge over the channel's valence edge is 0.12 eV below one group's measured value, and the barrier for holes is 0.21 eV above what follows from that group's gap of the insulator. In the check's LaScO₃ on Si, the insulator's conduction edge over the channel's valence edge is 0.18 eV below one group's measured value, and the barrier for holes is within 0.1 eV of what follows from that group's gap of the insulator. This design may miss by another amount.", "this_stack": {"electron_barrier_ev": 2.266, "hole_barrier_ev": 2.618, "r2scan_gap_at_one_k_point_ev": 1.083}, "mean_of_all_stacks": {"electron_barrier_ev": 2.411, "hole_barrier_ev": 2.474, "percent_with_a_gap": 70.0}, "partly_crystallised": false, "strongest_bragg_peak_of_the_cations": 0.245, "mean_atom_of_the_channel_faces": {"bonds_to_insulator_anions": 2.0, "bonds_to_insulator_cations": 0.0, "bonds_along_the_face": 0.0, "share_with_under_four_bonds": 0.0}, "largest_force_left_ev_angstrom": 0.081, "quench_ps": 14.4, "structure_from_learned_potential": {"lattice_angstrom": [[10.88, 0.0, 0.0], [0.0, 10.88, 0.0], [0.0, 0.0, 31.307]], "sites_fractional": [["Si", 0.9853, 0.9753, 0.4363], ["Si", 0.2812, 0.2713, 0.4382], ["Si", 0.0154, 0.5131, 0.4341], ["Si", 0.2284, 0.7202, 0.4341], ["Si", 0.5202, 0.015, 0.432], ["Si", 0.7254, 0.2218, 0.4346], ["Si", 0.4819, 0.483, 0.4319], ["Si", 0.7806, 0.7661, 0.4412], ["Si", 0.1281, 0.3687, 0.3936], ["Si", 0.3777, 0.1273, 0.3915], ["Si", 0.1245, 0.8694, 0.3921], ["Si", 0.3722, 0.6211, 0.3895], ["Si", 0.6244, 0.3699, 0.3913], ["Si", 0.8753, 0.1186, 0.393], ["Si", 0.6327, 0.868, 0.3939], ["Si", 0.8753, 0.6255, 0.3926], ["Si", 0.9992, 0.2478, 0.3494], ["Si", 0.2498, 0.9994, 0.3492], ["Si", 0.999, 0.7487, 0.3475], ["Si", 0.2463, 0.496, 0.3473], ["Si", 0.4998, 0.2495, 0.3467], ["Si", 0.75, 0.997, 0.3482], ["Si", 0.5011, 0.7501, 0.3488], ["Si", 0.7498, 0.4994, 0.3489], ["Si", 0.125, 0.125, 0.3041], ["Si", 0.375, 0.375, 0.3041], ["Si", 0.125, 0.625, 0.3041], ["Si", 0.375, 0.875, 0.3041], ["Si", 0.625, 0.125, 0.3041], ["Si", 0.875, 0.375, 0.3041], ["Si", 0.625, 0.625, 0.3041], ["Si", 0.875, 0.875, 0.3041], ["Si", 0.0, 0.0, 0.2606], ["Si", 0.25, 0.25, 0.2606], ["Si", 0.0, 0.5, 0.2606], ["Si", 0.25, 0.75, 0.2606], ["Si", 0.5, 0.0, 0.2606], ["Si", 0.75, 0.25, 0.2606], ["Si", 0.5, 0.5, 0.2606], ["Si", 0.75, 0.75, 0.2606], ["Si", 0.125, 0.375, 0.2172], ["Si", 0.375, 0.125, 0.2172], ["Si", 0.125, 0.875, 0.2172], ["Si", 0.375, 0.625, 0.2172], ["Si", 0.625, 0.375, 0.2172], ["Si", 0.875, 0.125, 0.2172], ["Si", 0.625, 0.875, 0.2172], ["Si", 0.875, 0.625, 0.2172], ["Si", 0.0, 0.25, 0.1738], ["Si", 0.25, 0.0, 0.1738], ["Si", 0.0, 0.75, 0.1738], ["Si", 0.25, 0.5, 0.1738], ["Si", 0.5, 0.25, 0.1738], ["Si", 0.75, 0.0, 0.1738], ["Si", 0.5, 0.75, 0.1738], ["Si", 0.75, 0.5, 0.1738], ["Si", 0.125, 0.125, 0.1303], ["Si", 0.375, 0.375, 0.1303], ["Si", 0.125, 0.625, 0.1303], ["Si", 0.375, 0.875, 0.1303], ["Si", 0.625, 0.125, 0.1303], ["Si", 0.875, 0.375, 0.1303], ["Si", 0.625, 0.625, 0.1303], ["Si", 0.875, 0.875, 0.1303], ["Si", 0.0012, 0.999, 0.0878], ["Si", 0.2485, 0.254, 0.0871], ["Si", 0.0022, 0.4966, 0.085], ["Si", 0.2457, 0.7497, 0.0881], ["Si", 0.5006, 0.0041, 0.0876], ["Si", 0.7536, 0.2511, 0.0849], ["Si", 0.5012, 0.5042, 0.0866], ["Si", 0.7431, 0.7541, 0.087], ["Si", 0.1311, 0.3725, 0.0386], ["Si", 0.3811, 0.1352, 0.0455], ["Si", 0.1194, 0.8691, 0.0442], ["Si", 0.3746, 0.6354, 0.0445], ["Si", 0.6287, 0.3821, 0.0424], ["Si", 0.8915, 0.1287, 0.0421], ["Si", 0.6193, 0.8827, 0.0419], ["Si", 0.8726, 0.6295, 0.0463], ["Si", 0.0531, 0.2063, 0.994], ["Si", 0.2524, 0.0015, 0.0096], ["Si", 0.9732, 0.7637, 0.9998], ["Si", 0.2811, 0.489, 0.0001], ["Si", 0.4854, 0.2772, 0.9995], ["Si", 0.7753, 0.9857, 0.0041], ["Si", 0.4539, 0.7984, 0.0016], ["Si", 0.7499, 0.5171, 0.0002], ["O", 0.1733, 0.0321, 0.7627], ["La", 0.2642, 0.9928, 0.5113], ["O", 0.9927, 0.6452, 0.6714], ["O", 0.7102, 0.8673, 0.8379], ["La", 0.1726, 0.5824, 0.5313], ["La", 0.8136, 0.7403, 0.791], ["La", 0.2745, 0.0169, 0.6961], ["O", 0.2334, 0.5546, 0.9567], ["La", 0.5699, 0.4467, 0.8471], ["O", 0.5853, 0.6155, 0.7958], ["O", 0.6916, 0.7093, 0.6373], ["La", 0.3131, 0.272, 0.5701], ["O", 0.6695, 0.9974, 0.6763], ["La", 0.7035, 0.4354, 0.7435], ["O", 0.56, 0.5892, 0.5571], ["O", 0.7944, 0.1251, 0.8083], ["La", 0.1098, 0.4807, 0.8025], ["B", 0.2865, 0.6766, 0.7491], ["La", 0.7397, 0.4862, 0.5064], ["La", 0.3631, 0.2324, 0.7818], ["O", 0.6636, 0.8151, 0.7402], ["O", 0.8175, 0.4952, 0.8147], ["O", 0.7411, 0.0408, 0.9577], ["O", 0.7969, 0.3709, 0.6657], ["O", 0.288, 0.0827, 0.854], ["O", 0.8201, 0.1497, 0.6574], ["O", 0.2662, 0.4056, 0.7642], ["O", 0.6683, 0.1692, 0.8708], ["La", 0.3199, 0.6731, 0.896], ["B", 0.7072, 0.0843, 0.648], ["O", 0.3707, 0.4808, 0.5431], ["O", 0.0517, 0.0327, 0.4775], ["O", 0.0432, 0.6816, 0.5737], ["O", 0.9998, 0.7049, 0.9539], ["O", 0.411, 0.2994, 0.8667], ["O", 0.6451, 0.119, 0.6128], ["O", 0.035, 0.4941, 0.7266], ["La", 0.0349, 0.494, 0.9296], ["O", 0.9593, 0.4642, 0.479], ["O", 0.6353, 0.8967, 0.5504], ["O", 0.8762, 0.1758, 0.5578], ["O", 0.2375, 0.2192, 0.4839], ["O", 0.531, 0.5629, 0.913], ["O", 0.3522, 0.9059, 0.9841], ["La", 0.0118, 0.2397, 0.5075], ["O", 0.3813, 0.3815, 0.9876], ["La", 0.8198, 0.8911, 0.9055], ["B", 0.4951, 0.4815, 0.5464], ["B", 0.6022, 0.9108, 0.8554], ["O", 0.0918, 0.9337, 0.6659], ["O", 0.521, 0.9769, 0.8313], ["O", 0.1039, 0.6273, 0.8715], ["O", 0.1071, 0.3879, 0.5524], ["O", 0.7422, 0.7091, 0.4875], ["La", 0.0079, 0.0895, 0.6136], ["O", 0.4122, 0.7118, 0.7617], ["O", 0.8706, 0.8736, 0.9879], ["O", 0.4299, 0.0247, 0.7527], ["La", 0.6648, 0.1327, 0.5383], ["La", 0.9766, 0.114, 0.7599], ["O", 0.8808, 0.8749, 0.4524], ["O", 0.5796, 0.5213, 0.6934], ["O", 0.3313, 0.4948, 0.8543], ["O", 0.2071, 0.3519, 0.8927], ["B", 0.3144, 0.3813, 0.8728], ["O", 0.9564, 0.7885, 0.8565], ["O", 0.1233, 0.6146, 0.4494], ["La", 0.0978, 0.1764, 0.8721], ["La", 0.851, 0.8341, 0.6822], ["B", 0.3912, 0.2358, 0.6593], ["La", 0.7709, 0.2493, 0.9355], ["O", 0.5468, 0.5518, 0.4714], ["O", 0.6229, 0.1166, 0.4517], ["O", 0.3681, 0.1293, 0.6366], ["O", 0.1729, 0.8322, 0.8684], ["O", 0.5577, 0.3261, 0.7841], ["O", 0.0036, 0.2507, 0.9475], ["La", 0.2998, 0.9122, 0.8073], ["La", 0.5022, 0.7601, 0.5088], ["O", 0.8768, 0.9085, 0.6136], ["O", 0.2787, 0.7589, 0.481], ["O", 0.3586, 0.2366, 0.7022], ["O", 0.8553, 0.6229, 0.7289], ["O", 0.546, 0.2245, 0.9561], ["La", 0.9975, 0.4517, 0.6147], ["La", 0.4689, 0.1012, 0.8949], ["O", 0.7581, 0.4064, 0.8815], ["O", 0.5673, 0.3743, 0.5479], ["O", 0.3805, 0.3814, 0.4486], ["O", 0.4351, 0.1073, 0.5484], ["B", 0.8092, 0.2564, 0.6829], ["O", 0.8713, 0.0965, 0.8797], ["La", 0.5276, 0.727, 0.6933], ["O", 0.4557, 0.9511, 0.4724], ["B", 0.9643, 0.585, 0.7094], ["O", 0.7729, 0.2721, 0.4811], ["O", 0.8819, 0.9244, 0.7521], ["O", 0.9671, 0.4074, 0.8634], ["B", 0.7756, 0.1309, 0.8506], ["O", 0.155, 0.1153, 0.5602], ["O", 0.1973, 0.5359, 0.6251], ["B", 0.8481, 0.4361, 0.8522], ["La", 0.6432, 0.0192, 0.7587], ["O", 0.1593, 0.0971, 0.9818], ["O", 0.2795, 0.6482, 0.7069], ["O", 0.2, 0.6884, 0.7793], ["B", 0.4814, 0.6843, 0.7993], ["O", 0.484, 0.7302, 0.9556], ["O", 0.3554, 0.841, 0.5587], ["O", 0.8398, 0.4416, 0.9686], ["O", 0.6594, 0.6149, 0.9744], ["B", 0.0755, 0.7515, 0.865], ["La", 0.2358, 0.4282, 0.6889], ["La", 0.64, 0.4818, 0.6238], ["O", 0.5953, 0.9087, 0.8991], ["B", 0.5619, 0.6294, 0.9467], ["O", 0.0832, 0.2484, 0.8068], ["La", 0.1764, 0.7418, 0.6369], ["La", 0.4812, 0.957, 0.6034], ["O", 0.3728, 0.8525, 0.6591], ["La", 0.8035, 0.7611, 0.5725], ["O", 0.8024, 0.2371, 0.7259], ["O", 0.0892, 0.281, 0.6486], ["O", 0.4372, 0.7322, 0.8363], ["O", 0.8091, 0.5187, 0.5753], ["O", 0.4178, 0.3429, 0.6384]]}, "structure_after_r2scan": {"lattice_angstrom": [[10.88, 0.0, 0.0], [0.0, 10.88, 0.0], [0.0, 0.0, 31.307]], "sites_fractional": [["Si", 0.9848, 0.9765, 0.4347], ["Si", 0.2805, 0.2724, 0.4367], ["Si", 0.0144, 0.5138, 0.4328], ["Si", 0.2263, 0.7182, 0.4339], ["Si", 0.5187, 0.0158, 0.4305], ["Si", 0.7238, 0.2225, 0.4336], ["Si", 0.482, 0.4831, 0.4304], ["Si", 0.7798, 0.7682, 0.4393], ["Si", 0.1278, 0.3701, 0.3928], ["Si", 0.3766, 0.1279, 0.3905], ["Si", 0.1249, 0.8692, 0.3917], ["Si", 0.3711, 0.622, 0.389], ["Si", 0.6247, 0.3707, 0.3902], ["Si", 0.8749, 0.1204, 0.3923], ["Si", 0.6315, 0.8689, 0.393], ["Si", 0.8757, 0.627, 0.3916], ["Si", 0.9994, 0.2485, 0.3487], ["Si", 0.2496, 0.999, 0.3486], ["Si", 0.9995, 0.7494, 0.3469], ["Si", 0.2466, 0.4964, 0.3467], ["Si", 0.4996, 0.2496, 0.3461], ["Si", 0.75, 0.9974, 0.3477], ["Si", 0.5007, 0.7501, 0.3483], ["Si", 0.7505, 0.4999, 0.3482], ["Si", 0.125, 0.125, 0.3041], ["Si", 0.375, 0.375, 0.3041], ["Si", 0.125, 0.625, 0.3041], ["Si", 0.375, 0.875, 0.3041], ["Si", 0.625, 0.125, 0.3041], ["Si", 0.875, 0.375, 0.3041], ["Si", 0.625, 0.625, 0.3041], ["Si", 0.875, 0.875, 0.3041], ["Si", 0.0, 0.0, 0.2606], ["Si", 0.25, 0.25, 0.2606], ["Si", 0.0, 0.5, 0.2606], ["Si", 0.25, 0.75, 0.2606], ["Si", 0.5, 0.0, 0.2606], ["Si", 0.75, 0.25, 0.2606], ["Si", 0.5, 0.5, 0.2606], ["Si", 0.75, 0.75, 0.2606], ["Si", 0.125, 0.375, 0.2172], ["Si", 0.375, 0.125, 0.2172], ["Si", 0.125, 0.875, 0.2172], ["Si", 0.375, 0.625, 0.2172], ["Si", 0.625, 0.375, 0.2172], ["Si", 0.875, 0.125, 0.2172], ["Si", 0.625, 0.875, 0.2172], ["Si", 0.875, 0.625, 0.2172], ["Si", 0.0, 0.25, 0.1738], ["Si", 0.25, 0.0, 0.1738], ["Si", 0.0, 0.75, 0.1738], ["Si", 0.25, 0.5, 0.1738], ["Si", 0.5, 0.25, 0.1738], ["Si", 0.75, 0.0, 0.1738], ["Si", 0.5, 0.75, 0.1738], ["Si", 0.75, 0.5, 0.1738], ["Si", 0.125, 0.125, 0.1303], ["Si", 0.375, 0.375, 0.1303], ["Si", 0.125, 0.625, 0.1303], ["Si", 0.375, 0.875, 0.1303], ["Si", 0.625, 0.125, 0.1303], ["Si", 0.875, 0.375, 0.1303], ["Si", 0.625, 0.625, 0.1303], ["Si", 0.875, 0.875, 0.1303], ["Si", 0.0018, 0.9973, 0.0878], ["Si", 0.249, 0.2531, 0.0871], ["Si", 0.0006, 0.4966, 0.0848], ["Si", 0.2452, 0.7497, 0.0879], ["Si", 0.5004, 0.004, 0.0871], ["Si", 0.7534, 0.2509, 0.0851], ["Si", 0.5005, 0.5047, 0.0865], ["Si", 0.7425, 0.7542, 0.0868], ["Si", 0.1292, 0.3708, 0.0389], ["Si", 0.3809, 0.1349, 0.0448], ["Si", 0.1174, 0.8665, 0.0435], ["Si", 0.3726, 0.6344, 0.0441], ["Si", 0.627, 0.3808, 0.0427], ["Si", 0.89, 0.1266, 0.0427], ["Si", 0.6181, 0.8817, 0.0408], ["Si", 0.8699, 0.6285, 0.0457], ["Si", 0.0489, 0.2042, 0.9945], ["Si", 0.2503, 0.0011, 0.0097], ["Si", 0.9696, 0.762, 0.9985], ["Si", 0.2775, 0.4875, 0.0001], ["Si", 0.4835, 0.2793, 0.999], ["Si", 0.7751, 0.986, 0.0036], ["Si", 0.4513, 0.7969, 0.0002], ["Si", 0.7448, 0.5162, 0.9999], ["O", 0.1626, 0.0197, 0.7636], ["La", 0.2616, 0.9942, 0.5108], ["O", 0.9784, 0.6514, 0.6683], ["O", 0.7021, 0.8754, 0.8356], ["La", 0.1792, 0.5944, 0.5353], ["La", 0.8024, 0.7361, 0.7917], ["La", 0.2731, 0.0203, 0.6969], ["O", 0.2257, 0.5525, 0.9572], ["La", 0.5632, 0.4333, 0.8481], ["O", 0.5872, 0.6129, 0.8006], ["O", 0.677, 0.7165, 0.6368], ["La", 0.305, 0.274, 0.5693], ["O", 0.6636, 0.011, 0.6787], ["La", 0.6993, 0.4368, 0.7425], ["O", 0.5542, 0.59, 0.5556], ["O", 0.785, 0.1327, 0.8069], ["La", 0.0954, 0.4784, 0.7991], ["B", 0.2826, 0.672, 0.7508], ["La", 0.7381, 0.4893, 0.5052], ["La", 0.351, 0.242, 0.7798], ["O", 0.6492, 0.813, 0.7393], ["O", 0.8389, 0.4908, 0.8111], ["O", 0.7414, 0.0445, 0.9576], ["O", 0.7954, 0.3783, 0.6631], ["O", 0.2736, 0.0654, 0.8621], ["O", 0.8169, 0.1575, 0.6575], ["O", 0.258, 0.4155, 0.7603], ["O", 0.6609, 0.1825, 0.8693], ["La", 0.3112, 0.6649, 0.8953], ["B", 0.7025, 0.0937, 0.649], ["O", 0.3695, 0.477, 0.5406], ["O", 0.0504, 0.0337, 0.476], ["O", 0.0404, 0.7073, 0.5712], ["O", 0.9939, 0.7018, 0.9526], ["O", 0.3986, 0.2886, 0.8637], ["O", 0.6416, 0.1233, 0.613], ["O", 0.0295, 0.4987, 0.7216], ["La", 0.0285, 0.4895, 0.9292], ["O", 0.9496, 0.4607, 0.4754], ["O", 0.6334, 0.9019, 0.5486], ["O", 0.8716, 0.1809, 0.5568], ["O", 0.2349, 0.2198, 0.4821], ["O", 0.5222, 0.5547, 0.9133], ["O", 0.3504, 0.9063, 0.9835], ["La", 0.0093, 0.2426, 0.5066], ["O", 0.3803, 0.3837, 0.9866], ["La", 0.8158, 0.8934, 0.9043], ["B", 0.4932, 0.4803, 0.5455], ["B", 0.5957, 0.9143, 0.8553], ["O", 0.0918, 0.9512, 0.6646], ["O", 0.5092, 0.9788, 0.8329], ["O", 0.0897, 0.6165, 0.8701], ["O", 0.1013, 0.3977, 0.55], ["O", 0.7407, 0.712, 0.4858], ["La", 0.0027, 0.0959, 0.6135], ["O", 0.4108, 0.6913, 0.7636], ["O", 0.8691, 0.8737, 0.9865], ["O", 0.4203, 0.0285, 0.7543], ["La", 0.6601, 0.1406, 0.5385], ["La", 0.9701, 0.1059, 0.7605], ["O", 0.8799, 0.8766, 0.4505], ["O", 0.574, 0.5213, 0.6926], ["O", 0.3233, 0.4864, 0.8544], ["O", 0.2055, 0.3458, 0.897], ["B", 0.3063, 0.3737, 0.8733], ["O", 0.9448, 0.7796, 0.8555], ["O", 0.1223, 0.6129, 0.4496], ["La", 0.0908, 0.179, 0.8723], ["La", 0.8278, 0.8347, 0.6825], ["B", 0.3824, 0.2393, 0.6579], ["La", 0.7657, 0.2521, 0.9339], ["O", 0.5469, 0.5532, 0.4696], ["O", 0.6218, 0.1167, 0.4498], ["O", 0.3639, 0.1315, 0.6358], ["O", 0.1617, 0.8202, 0.868], ["O", 0.5511, 0.3303, 0.7824], ["O", 0.9958, 0.2465, 0.9482], ["La", 0.2896, 0.9104, 0.8097], ["La", 0.5031, 0.763, 0.5082], ["O", 0.8704, 0.9126, 0.6151], ["O", 0.2786, 0.7587, 0.4802], ["O", 0.3492, 0.2411, 0.7009], ["O", 0.8504, 0.6274, 0.7284], ["O", 0.5431, 0.2287, 0.9549], ["La", 0.9921, 0.4578, 0.6133], ["La", 0.4574, 0.0971, 0.897], ["O", 0.7589, 0.4214, 0.8791], ["O", 0.5686, 0.3756, 0.5474], ["O", 0.3819, 0.3803, 0.4468], ["O", 0.4294, 0.109, 0.5474], ["B", 0.8146, 0.2667, 0.6819], ["O", 0.8617, 0.0996, 0.8778], ["La", 0.5096, 0.7239, 0.6934], ["O", 0.4516, 0.9518, 0.4704], ["B", 0.9562, 0.59, 0.7065], ["O", 0.7687, 0.2739, 0.48], ["O", 0.8682, 0.9228, 0.7526], ["O", 0.9663, 0.3884, 0.8633], ["B", 0.7665, 0.1385, 0.8492], ["O", 0.1481, 0.1188, 0.5588], ["O", 0.1928, 0.5509, 0.6204], ["B", 0.8531, 0.4333, 0.8503], ["La", 0.6318, 0.0153, 0.7608], ["O", 0.1559, 0.0963, 0.9821], ["O", 0.2747, 0.6546, 0.7075], ["O", 0.1948, 0.6872, 0.7802], ["B", 0.4788, 0.6779, 0.8019], ["O", 0.4781, 0.7282, 0.9539], ["O", 0.3528, 0.8419, 0.5577], ["O", 0.8337, 0.4415, 0.9676], ["O", 0.6516, 0.6109, 0.974], ["B", 0.0639, 0.7413, 0.8644], ["La", 0.233, 0.437, 0.6859], ["La", 0.6392, 0.4939, 0.6227], ["O", 0.5946, 0.9112, 0.899], ["B", 0.5541, 0.6243, 0.9461], ["O", 0.1008, 0.2476, 0.8052], ["La", 0.1614, 0.7564, 0.6363], ["La", 0.4783, 0.9592, 0.6029], ["O", 0.3647, 0.8573, 0.6584], ["La", 0.8069, 0.7694, 0.5709], ["O", 0.8208, 0.2532, 0.725], ["O", 0.0891, 0.2909, 0.6447], ["O", 0.4319, 0.7311, 0.8375], ["O", 0.8082, 0.5305, 0.5738], ["O", 0.4066, 0.3468, 0.6369]]}, "definitions": "The barrier for holes is the channel's valence edge less the insulator's, and that for electrons is the insulator's conduction edge less the channel's. By our own rule, the glass's valence edge passes over one filled level for every 20 anions, which in oxides usually puts it 0.2 to 0.7 eV under the highest, and with nitrogen can put it further. Its conduction edge passes over up to as many empty levels that are spread over fewer than ten atoms.", "run_times": ["r²SCAN and HSE06 on the channel's crystal in our DFT code (8 atoms): 26 s on 16 vCPUs (Intel Xeon).", "melt, quench and vibrations of the glass with PET-MAD, 6 runs (100 atoms): 1,218 to 2,133 s each on 4 vCPUs (AMD EPYC, Intel Xeon).", "r²SCAN relaxation of the glass in our DFT code, 6 runs (100 atoms): 133 to 934 s each on 16 vCPUs (AMD EPYC, Intel Xeon).", "levels of the glass in our DFT code, once with HSE06 and twice with dielectric-dependent PBE0, 6 runs (100 atoms): 219 to 405 s each on 16 vCPUs (AMD EPYC, Intel Xeon).", "melt and quench of the insulator on the channel with PET-MAD, 10 runs (214 atoms): 681 to 6,609 s each on 16 vCPUs (AMD EPYC, Intel Xeon).", "r²SCAN relaxation of the stack in our DFT code, 10 runs (214 atoms): 120 to 670 s each on 16 vCPUs (AMD EPYC, Intel Xeon)."]}